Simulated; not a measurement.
{"formula": "Cu2BeSiSe4", "space_group": "I-42m", "property": "point defect", "of": {"defect": "Be on Cu's site"}, "method": {"name": "r²SCAN supercell at one k-point, searched from several starting structures in PBEsol, corrected for its size, and set against HSE06's band edges", "program": "VASP 6.6.1, with our DFT code for the band edges and the permittivity, and pydefect 0.10.1 for the correction"}, "notes": ["Charges from +1 to −1 were calculated, in a supercell of 48 atoms whose images lie 10.1 Å apart. There, at one mean-value k-point, away from Γ, VASP relaxed nine defect structures with PBEsol, and then, with r²SCAN, the best at each charge that the defect held. A relaxation stops, often at its first step in the second functional, once it is predicted to gain under 4 meV more in the first or 8 meV in the second, and that gain is counted. One that runs out of steps may have up to 50 meV left. The size correction (after Kumagai and Oba) uses a static permittivity of 9.5 to 10.0 by axis.", "Only the nearest neighbours are listed, so longer bonds may be left out.", "The remaining notes are on the crystal's structure and ground state.", "Another structure of this formula, one from our own calculations in space group I-4, lies 34 meV per atom below the crystal.", "r²SCAN puts Cu's and Ag's filled d levels too high, so such a compound's gap is typically 0.6 to 1.1 eV too narrow, and can close."], "caution": "Some of these results are doubtful; see the notes after them.", "values": {"host_band_gap_eV": 1.7, "stable_charges": [1], "further_charges_may_be_stable": true, "transition_levels": [], "formation_energy_with_fermi_level_at_valence_band_top_eV": {"+1": 0.09}, "formation_energy_with_fermi_level_in_mid_gap_eV": 0.94, "growth_for_these_energies": {"favours_the_defect": "most", "chemical_potentials_from_elements_at_0_K_eV": {"Be": -1.25, "Cu": -0.02}, "in_equilibrium_with": ["the phases into which the crystal would decompose, in its place", "solid BeSe from the Materials Project", "solid Cu₄Si from our own calculations", "solid Cu₃SiSe₄ from OQMD", "solid SiSe₂ (structure by analogy)"]}}, "structure": {"cell": {"a": 5.312, "c": 11.176}, "sites": [["Cu", "4d", 0, 0.5, 0.25], ["Be", "2a", 0, 0, 0], ["Si", "2b", 0, 0, 0.5], ["Se", "8i", 0.247, 0.247, 0.1187]], "relaxed_in": "r²SCAN", "starting_structure": "a calculated one, made by putting other elements into a structure from the Materials Project or the Crystallography Open Database and relaxing it with the learned potential PET-OMat"}, "ground_state": {"method": "r²SCAN", "program": "our DFT code", "energy_above_hull_meV_per_atom": 37, "magnetic_order": "none"}, "notes_on_the_results": {"notes": ["Aligned by the mean electrostatic potential, HSE06's valence-band top lies 0.59 eV below r²SCAN's, and its conduction-band bottom 0.11 eV above r²SCAN's, whose gap is 1.00 eV with the supercell's settings. Unless it is said below, a deep level stays put while those edges move, so its depth changes by that edge's shift.", "At a charge of +1, it has 4 Se at 2.28 Å, where Cu had 4 Se at 2.38 Å. At a charge of −1, it has 4 Se at 2.16 to 2.36 Å, where Cu had 4 Se at 2.38 Å.", "These energies put the crystal 37 meV per atom above its competing phases of other formulas, so it is taken as level with them, which narrows the chemical potentials' range or fixes them.", "At a charge of −1 the extra electrons spread widely from each of the search's usual starting structures that settled in PBEsol, whose conduction band lies too low. So three distorted starting structures were relaxed again at a k-point where that band lies 0.32 eV higher. The lowest structure that kept those electrons localised was relaxed in r²SCAN at the usual k-point, and kept them there too.", "At a charge of −1, but for the move of the conduction-band bottom to HSE06's, electrons are bound hardly more deeply than in the perfect crystal, if at all, and may lie on the host. So that charge isn't counted. Whether a charge more negative than +1 is stable isn't known, since that turns on an energy that this method can't give.", "These numbers aren't settled, and are only for information. With the Fermi level at the valence-band top, the formation energy came out at 3.36 eV at a charge of −1. Counted from the valence-band top, the runs put the level (+1/−1) at 1.63 eV."], "on_the_method": {"known_error": "This sort of defect wasn't checked systematically, but donors' levels deeper than 0.1 eV were 0.4 eV from measured ones on average, and anion vacancies' 0.6 eV; formation energies were 0.5 eV off for Schottky and Frenkel pairs, nearly all in halides, and a like calculation of neutral oxygen vacancies was 0.8 eV off."}}, "run_times": {"this_property": ["Our DFT code, r²SCAN single point (8 atoms, 75 k-points): 9 s on 4 vCPUs (AMD EPYC).", "Our DFT code, HSE06 single point with band energies (8 atoms, 5×5×5 k-mesh, bands at 5 k-points): 1.8 min on 16 vCPUs (AMD EPYC).", "Our DFT code, r²SCAN single point with band energies (8 atoms, 147 k-points, bands at 4 k-points): 9 s on 4 vCPUs (AMD EPYC).", "Our DFT code, r²SCAN DFPT Γ-point phonons, permittivity and Born charges with their ground state (8 atoms, 147 k-points, 9×9×9 k-mesh for the density and further k-points of its own for the field's response): 55 s on 16 vCPUs (AMD EPYC).", "pydefect, finite-size charge corrections, 9 runs: 2 s each on 4 vCPUs, summing to 18 s.", "Its runs, timed or not, include those on the perfect crystal, and any on an element, but not those behind its hull of competing phases."]}}